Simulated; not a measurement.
{"formula": "K3Bi3NpSe8", "space_group": "R-3m", "property": "effective masses", "method": {"name": "r²SCAN+rVV10 without spin–orbit coupling or phonons, as the bare bands' conductivity masses, averaged over each edge's carriers at 300 K", "program": "The DFT code and BoltzTraP2 26.3.1", "known_error": "We have no test on magnets or on bands as narrow as its electrons', whose masses depend strongly on the functional, and whose real carriers often hop as small polarons."}, "notes": ["A carrier's mass is the harmonic mean over directions.", "The distance to the next band is the least at one k-point, among the states within 0.1 eV of the edge.", "The masses are averaged over magnetic domains.", "The moments are held in their order, which a real crystal may have lost at 300 K. Another order, even of nearly the same energy, can halve or double a heavy mass.", "Values are capped at 50 mₑ. A heavier mass is only rough, and the interpolation's noise can make it far too light.", "In reality an actinide's 5f bands are much changed by spin–orbit coupling and by correlation, which are left out, so the figures for any edge that is made of them are only a rough guide.", "The remaining notes are on the crystal's structure and ground state.", "A partly filled 5f shell has several states in r²SCAN, and a calculation can end in one that is up to 0.1 eV per atom above the lowest, with another gap and another ranking of the magnetic orders.", "The ground state's moments on neptunium are the spins alone, without the orbital moments that spin–orbit coupling brings. The real moments on neptunium, and their order, may be quite different, or they may vanish.", "r²SCAN puts the filled 5f levels of neptunium too high and the empty ones too low, so the real gap may be much wider than r²SCAN's. The ground state leaves out spin–orbit coupling, which may narrow or close its gap.", "r²SCAN+rVV10 can choose the wrong magnetic order, or give one to a crystal that really has none."], "caution": "The crystal's structure or ground state is in some doubt; see the notes after the results.", "structure": {"cell": {"a": 8.43, "c": 23.171}, "sites": [["K", "9d", 0.5, 0, 0.5], ["Bi", "9e", 0.5, 0, 0], ["Np", "3a", 0, 0, 0], ["Se", "6c", 0, 0, 0.2615], ["Se", "18h", 0.1611, 0.8389, 0.0689]], "relaxed_in": "r²SCAN+rVV10", "starting_structure": "a calculated one from the Alexandria database"}, "values": {"electron_mass_mₑ": 9.3, "electron_masses_by_direction_mₑ": {"in the ab plane": 9.1, "along c": 9.8}, "electron_density_of_states_mass_mₑ": 6.7, "effective_density_of_conduction_states_at_300_K_per_cm3": 4.4e+20, "distance_to_the_next_conduction_band_of_its_spin_eV": 0.0, "hole_mass_mₑ": 1.5, "hole_masses_by_direction_mₑ": {"in the ab plane": 1.0, "along c": "over 50"}, "hole_density_of_states_mass_mₑ": 3.1, "effective_density_of_valence_states_at_300_K_per_cm3": 1.4e+20, "distance_to_the_next_valence_band_of_its_spin_eV": 0.17}, "ground_state": {"method": "r²SCAN+rVV10", "program": "dft", "energy_above_hull_meV_per_atom": 10, "magnetic_order": "antiferromagnetic", "kind_of_order_is_decided_in_this_method": false}, "notes_on_the_results": {"notes": ["Holes: 1.00 mₑ in the ab plane and 1100 along c, with a harmonic mean of 1.49. Their density-of-states mass, with all bands and valleys, is 3.12 mₑ. At the edge's own wavevector, the next band of its spin lies 0.21 eV lower. Among the states within 0.1 eV of the edge, that vertical distance falls to about 0.17 eV.", "The magnetic cell is twice as large as the crystal's primitive cell. That folds the bands, so the next band can be the same one, brought from another wavevector.", "The remaining notes are on the crystal's structure and ground state.", "The magnetic order is undecided, since the orders that were compared may have ended in different structures or states."]}, "run_times": {"this_property": ["r²SCAN+rVV10 single point with band energies, 3 runs (30 atoms, 64 k-points, bands at 21 k-points, spin-polarised): 3.1 to 7.7 min each on 16 vCPUs, summing to 17 min.", "r²SCAN+rVV10 single point with band energies, 7 runs (30 atoms, 64 k-points, spin-polarised): from 6.8 min (bands at 21 k-points) to 25 min (bands at 320 k-points) on 32 vCPUs (Intel Xeon), summing to 93 min.", "BoltzTraP2, band interpolation and Boltzmann transport (30 atoms, 20 bands, 434 irreducible k-points): 11 s on 4 vCPUs (Intel Xeon).", "Together these used 54 vCPU-hours."]}}